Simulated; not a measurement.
{"material": "amorphous SiO₂/largely crystalline HfO₂ with an oxide layer of Mg, at 10.9×10¹⁴ cations/cm²", "family": "thinner and thicker dipole layers between amorphous silica and largely crystalline hafnia", "design": {"dopant": "Mg", "codopant": null, "share": 50, "cations": 12}, "added_cations_1e14_per_cm2": {"Mg": 10.88}, "method": "Learned potentials made this structure. NEP89 quenched the two films, and PET-MAD relaxed them, and then, with every mass set to 25 u, melted the middle of the stack at 5000 K, held it at 3200 K for 4.5 ps, cooled it to 1400 K in 9 ps and then to 100 K, and relaxed it. r²SCAN at 500 eV (PAW, Γ point, dipole correction) then relaxed it for up to 12 steps, towards 0.12 eV/Å. Atoms tagged 0 stayed where the potentials put them, and those tagged 2 moved as one body. The undoped stacks' and crystalline oxides' values were calculated beforehand in the DFT code, with the same PAW files. A threshold shift is the vacuum step of a blank, which is the same stack with a layer of HfO₂, less this stack's. The blank's layer has as many cations as this one. What HSE06 adds to the blank is taken from a blank with eight. No cell was tested for whether bonds still join the silica to the hafnia.", "check_against_measurements": "At this dose the method failed its check. With La, Al and Y, mean shifts from the blank were 0.37 V off, where predicting no shift gives 0.29, though the three came out in the measured order. From the stack with no layer, which wasn't the check's zero, they were 0.20 V off. The measured values were interpolated or scaled from other doses, and the other elements and quantities are unchecked at this one. Measured with Mg alone, in other stacks: −0.2 V (Ritzenthaler et al., ICICDT 2015) and −0.5 V (Sato et al., VLSI Symposium 2008), both at unknown doses.", "limits": "There is no silicon channel, gate metal or fixed charge, and the layer was put at the interface by hand. The potentials have no explicit long-range electrostatics. PET-MAD's energies favour large dipoles more than r²SCAN's do, so it probably exaggerates differences between layers. The slab's free faces can set its gap. The melt's height is fixed by an assumed volume for each oxide, which the added thickness mostly repeats.", "note": "This is one small glass. Its step scatters from glass to glass by 0.6 to 1.2 V, depending on the layer, so only the mean of many is a prediction. A state's shares are as the DFT code divides it among the atoms, and another division would give other shares.", "zero_of_the_shifts": "The blank only adds HfO₂ to HfO₂, which should shift nothing, yet its vacuum step lies 0.41 ± 0.05 V from that of the stack with no layer, for an unknown cause. So the zero of these shifts is unsure by about that much, and those from the blank were mostly more negative than the measured ones.", "threshold_shift_of_all_cells_V": {"mean": -0.498, "standard_error": 0.091, "cells": 128, "mean_from_the_stack_with_no_layer": -0.088}, "r2SCAN": {"vacuum_step_hafnia_less_silica_eV": -2.114, "slab_gap_eV": 3.556, "highest_filled_state_shares": {"O": 0.95, "Si": 0.03, "Hf": 0.0, "Mg": 0.02}, "lowest_empty_state_shares": {"O": 0.4, "Si": 0.0, "Hf": 0.6, "Mg": 0.0}, "threshold_shift_V": 0.564, "largest_force_left_eV_per_angstrom": 0.089, "dopants": {"Mg": {"effective_coordination_number": 4.16, "oxygen_bond_angstrom": 2.009, "share_of_its_oxygens_on_Si": 0.71, "share_of_its_oxygens_on_Hf": 0.37}}, "Si_O_Si_bridges": 36, "oxygens_on_one_Si": 24, "O_O_bonds": 0}, "structure_from_the_learned_potentials": {"cell_angstrom": [10.5, 10.5, 29.0], "elements": "O Si O Si O O O Si O O Si Si O O Si Si O Si O Si O O O O O O Si O O Si Si O Si O O O O O O O O O Si O Si Si Si Si O O O O O O O O Si Si O O O O Si Si O O Si O O O O Si O O Hf O Hf O O O O O O O Hf Hf O Hf O O O O O O O O O O O Hf O Hf O O O Hf Hf O Hf O Hf O O O O Hf O O O O O Hf Hf Hf O Hf O Hf O O O O O Hf Hf O Hf Hf Hf O Hf O Hf O Mg Mg Mg O O O Mg Mg O Mg O O Mg O Mg Mg Mg O Mg O Mg O O O", "tags": "100110101110011100010110001110011100100000011001011110001000101100111110121121111111111222122111222222212111222122212121222111112221211222211122111111111111111111111111", "positions_angstrom": [[3.65, 0.831, 11.063], [8.084, 5.656, 6.73], [2.458, 1.23, 7.926], [1.714, 2.832, 16.689], [4.255, 6.131, 10.004], [4.621, 7.228, 5.635], [2.27, 2.865, 10.071], [8.967, 0.831, 7.314], [0.857, 10.392, 14.42], [5.859, 8.294, 10.806], [2.238, 1.497, 11.029], [7.81, 8.662, 6.931], [7.625, 8.585, 8.564], [8.586, 7.0, 10.84], [3.96, 5.086, 13.533], [6.616, 9.248, 9.754], [8.011, 5.58, 8.358], [2.859, 3.557, 5.897], [8.404, 7.239, 6.403], [8.436, 5.2, 14.348], [5.014, 1.647, 7.372], [8.956, 8.921, 16.011], [8.173, 2.19, 12.139], [6.356, 9.006, 6.299], [0.539, 3.223, 8.094], [4.599, 8.04, 8.098], [6.971, 1.363, 11.265], [1.969, 1.925, 12.656], [7.986, 8.717, 12.852], [5.016, 5.669, 6.049], [3.93, 6.607, 8.524], [7.442, 10.452, 10.604], [1.251, 7.372, 9.369], [4.389, 3.708, 12.724], [9.648, 1.973, 6.365], [4.716, 5.544, 7.627], [0.908, 0.72, 10.617], [10.43, 6.488, 9.082], [6.643, 5.344, 5.965], [5.637, 10.237, 8.888], [2.336, 6.854, 8.282], [2.965, 3.714, 7.508], [6.07, 1.26, 8.519], [9.228, 4.501, 10.412], [3.822, 9.166, 13.966], [10.417, 3.417, 6.576], [4.815, 8.59, 6.569], [9.111, 8.195, 11.828], [9.85, 0.458, 8.608], [9.698, 9.379, 10.914], [2.883, 8.312, 12.983], [4.282, 5.328, 15.089], [1.908, 7.178, 10.818], [3.967, 4.629, 5.302], [7.546, 1.38, 7.872], [0.984, 8.976, 9.174], [1.923, 1.037, 14.065], [3.644, 0.997, 6.784], [3.87, 9.921, 6.354], [9.304, 4.615, 6.345], [4.68, 6.202, 12.545], [1.226, 3.705, 5.593], [9.034, 5.869, 9.661], [8.554, 2.213, 13.892], [8.76, 9.914, 6.526], [3.258, 1.998, 5.537], [0.067, 10.126, 9.787], [5.375, 9.007, 13.623], [6.229, 2.141, 9.98], [10.127, 2.477, 13.657], [2.093, 2.247, 15.161], [2.073, 2.758, 8.46], [4.94, 2.916, 19.953], [3.182, 9.038, 21.876], [6.385, 4.72, 19.501], [9.869, 7.017, 18.396], [1.429, 7.924, 22.162], [1.814, 5.407, 19.383], [1.529, 8.008, 20.074], [5.035, 0.388, 19.374], [1.203, 0.038, 19.669], [10.145, 3.798, 18.672], [4.862, 0.449, 16.575], [8.069, 0.891, 14.696], [3.092, 3.852, 19.545], [3.232, 6.988, 19.282], [3.083, 2.947, 17.668], [10.18, 0.011, 23.265], [8.429, 4.109, 23.691], [4.928, 4.108, 23.698], [3.167, 9.078, 18.217], [8.431, 1.303, 23.64], [1.432, 9.363, 23.689], [1.565, 2.679, 20.116], [9.886, 5.054, 13.565], [3.568, 8.63, 15.478], [10.179, 9.039, 21.875], [8.428, 9.361, 23.691], [4.929, 6.551, 23.641], [3.181, 5.258, 23.267], [10.177, 1.261, 21.68], [3.182, 0.008, 23.267], [1.426, 6.553, 23.634], [6.77, 6.214, 18.251], [1.426, 1.304, 23.637], [10.38, 1.822, 19.21], [10.086, 5.399, 19.722], [8.455, 1.913, 20.062], [6.68, 0.009, 23.267], [3.182, 3.789, 21.876], [8.428, 2.673, 22.165], [7.101, 1.352, 17.914], [6.676, 3.79, 21.877], [3.181, 1.262, 21.685], [4.93, 9.36, 23.694], [7.736, 7.519, 17.106], [6.674, 6.512, 21.685], [3.41, 0.306, 13.944], [6.677, 9.04, 21.875], [8.456, 8.932, 20.157], [10.179, 6.511, 21.681], [8.428, 7.924, 22.164], [6.678, 5.258, 23.269], [10.304, 9.018, 19.429], [4.475, 5.413, 19.751], [7.353, 0.21, 19.596], [6.078, 7.564, 16.104], [3.265, 10.024, 19.93], [1.432, 4.111, 23.69], [3.181, 6.512, 21.683], [4.933, 1.302, 23.643], [5.83, 3.861, 17.698], [8.431, 6.55, 23.635], [10.435, 8.66, 14.741], [4.845, 9.027, 17.051], [10.181, 3.787, 21.876], [4.93, 7.922, 22.166], [1.431, 2.673, 22.163], [10.18, 5.259, 23.264], [8.258, 4.963, 20.149], [5.224, 1.909, 17.904], [4.569, 8.271, 20.116], [4.929, 2.672, 22.167], [6.678, 1.264, 21.683], [5.388, 5.626, 16.702], [0.936, 3.955, 14.23], [4.911, 4.773, 11.122], [3.814, 6.692, 17.422], [7.938, 3.59, 14.529], [0.978, 7.264, 15.607], [3.911, 7.661, 11.284], [9.558, 3.713, 12.022], [6.892, 9.263, 17.876], [0.015, 5.846, 16.653], [0.699, 1.793, 17.344], [1.16, 4.301, 16.227], [6.914, 10.158, 13.584], [9.354, 0.056, 18.434], [6.374, 7.432, 12.768], [8.206, 0.192, 16.68], [4.297, 1.71, 12.683], [8.709, 5.937, 15.839], [2.904, 6.737, 15.684], [2.306, 5.263, 13.48], [1.514, 6.856, 12.642], [6.054, 1.062, 12.541], [10.324, 7.808, 12.904], [7.33, 5.958, 13.531]]}, "structure_after_r2SCAN": {"cell_angstrom": [10.5, 10.5, 29.0], "elements": "O Si O Si O O O Si O O Si Si O O Si Si O Si O Si O O O O O O Si O O Si Si O Si O O O O O O O O O Si O Si Si Si Si O O O O O O O O Si Si O O O O Si Si O O Si O O O O Si O O Hf O Hf O O O O O O O Hf Hf O Hf O O O O O O O O O O O Hf O Hf O O O Hf Hf O Hf O Hf O O O O Hf O O O O O Hf Hf Hf O Hf O Hf O O O O O Hf Hf O Hf Hf Hf O Hf O Hf O Mg Mg Mg O O O Mg Mg O Mg O O Mg O Mg Mg Mg O Mg O Mg O O O", "tags": "100110101110011100010110001110011100100000011001011110001000101100111110121121111111111222122111222222212111222122212121222111112221211222211122111111111111111111111111", "positions_angstrom": [[3.623, 0.752, 10.969], [8.084, 5.656, 6.73], [2.458, 1.23, 7.926], [1.655, 2.673, 16.541], [4.266, 6.099, 9.985], [4.621, 7.228, 5.635], [2.258, 2.845, 10.067], [8.967, 0.831, 7.314], [0.835, 10.274, 14.294], [5.868, 8.257, 10.78], [2.227, 1.448, 10.968], [7.81, 8.662, 6.931], [7.625, 8.585, 8.564], [8.546, 6.932, 10.8], [3.974, 4.957, 13.401], [6.604, 9.227, 9.734], [8.011, 5.58, 8.358], [2.859, 3.557, 5.897], [8.404, 7.239, 6.403], [8.452, 5.063, 14.184], [5.014, 1.647, 7.372], [8.953, 8.776, 15.911], [8.186, 2.127, 12.067], [6.356, 9.006, 6.299], [0.539, 3.223, 8.094], [4.599, 8.04, 8.098], [6.961, 1.332, 11.233], [1.998, 1.874, 12.593], [8.001, 8.608, 12.845], [5.016, 5.669, 6.049], [3.93, 6.607, 8.524], [7.433, 10.42, 10.596], [1.249, 7.37, 9.355], [4.421, 3.613, 12.564], [9.648, 1.973, 6.365], [4.716, 5.544, 7.627], [0.859, 0.704, 10.625], [10.43, 6.488, 9.082], [6.643, 5.344, 5.965], [5.637, 10.237, 8.888], [2.336, 6.854, 8.282], [2.965, 3.714, 7.508], [6.07, 1.26, 8.519], [9.26, 4.442, 10.339], [3.806, 9.057, 13.88], [10.417, 3.417, 6.576], [4.815, 8.59, 6.569], [9.096, 8.114, 11.772], [9.85, 0.458, 8.608], [9.662, 9.326, 10.884], [2.862, 8.191, 12.922], [4.273, 5.131, 14.964], [1.916, 7.133, 10.782], [3.967, 4.629, 5.302], [7.546, 1.38, 7.872], [0.984, 8.976, 9.174], [1.907, 0.917, 13.952], [3.644, 0.997, 6.784], [3.87, 9.921, 6.354], [9.304, 4.615, 6.345], [4.705, 6.118, 12.488], [1.226, 3.705, 5.593], [9.048, 5.83, 9.634], [8.584, 2.099, 13.794], [8.76, 9.914, 6.526], [3.258, 1.998, 5.537], [0.041, 10.103, 9.781], [5.359, 8.914, 13.531], [6.216, 2.143, 9.974], [10.162, 2.332, 13.563], [2.106, 2.106, 15.052], [2.073, 2.758, 8.46], [4.861, 2.707, 19.748], [3.097, 8.82, 21.654], [6.326, 4.531, 19.299], [9.818, 6.83, 18.208], [1.344, 7.706, 21.94], [1.744, 5.207, 19.161], [1.456, 7.822, 19.863], [4.934, 0.171, 19.13], [1.126, -0.156, 19.46], [10.036, 3.603, 18.466], [4.833, 0.267, 16.372], [8.083, 0.767, 14.57], [3.027, 3.663, 19.371], [3.154, 6.78, 19.062], [3.019, 2.754, 17.514], [10.095, -0.207, 23.042], [8.344, 3.89, 23.468], [4.843, 3.89, 23.476], [3.061, 8.878, 18.008], [8.346, 1.084, 23.417], [1.347, 9.144, 23.466], [1.475, 2.495, 19.904], [9.919, 4.918, 13.44], [3.55, 8.484, 15.37], [10.094, 8.82, 21.653], [8.344, 9.142, 23.468], [4.844, 6.333, 23.419], [3.096, 5.04, 23.044], [10.092, 1.043, 21.458], [3.097, -0.211, 23.045], [1.342, 6.334, 23.411], [6.745, 6.023, 18.07], [1.341, 1.086, 23.415], [10.293, 1.642, 19.001], [10.006, 5.194, 19.514], [8.37, 1.737, 19.866], [6.595, -0.209, 23.045], [3.097, 3.57, 21.654], [8.343, 2.455, 21.942], [7.032, 1.176, 17.735], [6.591, 3.571, 21.655], [3.096, 1.043, 21.462], [4.845, 9.141, 23.472], [7.697, 7.348, 16.921], [6.589, 6.294, 21.463], [3.385, 0.18, 13.829], [6.592, 8.822, 21.652], [8.387, 8.715, 19.94], [10.094, 6.292, 21.458], [8.343, 7.706, 21.942], [6.593, 5.039, 23.046], [10.23, 8.82, 19.205], [4.413, 5.222, 19.547], [7.272, 0.004, 19.377], [6.046, 7.402, 15.934], [3.159, 9.817, 19.711], [1.348, 3.892, 23.468], [3.096, 6.293, 21.461], [4.848, 1.084, 23.421], [5.782, 3.677, 17.503], [8.346, 6.331, 23.412], [10.41, 8.552, 14.618], [4.813, 8.866, 16.93], [10.096, 3.568, 21.653], [4.845, 7.703, 21.943], [1.346, 2.454, 21.941], [10.096, 5.04, 23.041], [8.193, 4.784, 19.991], [5.156, 1.731, 17.691], [4.488, 8.07, 19.896], [4.844, 2.453, 21.945], [6.593, 1.045, 21.461], [5.368, 5.451, 16.533], [0.975, 3.814, 14.084], [5.024, 4.722, 11.026], [3.789, 6.511, 17.234], [7.98, 3.467, 14.451], [0.963, 7.138, 15.438], [3.916, 7.598, 11.261], [9.623, 3.569, 11.894], [6.845, 9.094, 17.716], [-0.008, 5.71, 16.465], [0.621, 1.618, 17.15], [1.128, 4.151, 16.088], [6.889, 10.068, 13.466], [9.276, -0.116, 18.262], [6.382, 7.323, 12.723], [8.183, 0.06, 16.504], [4.278, 1.63, 12.59], [8.683, 5.834, 15.661], [2.898, 6.582, 15.49], [2.323, 5.143, 13.363], [1.5, 6.733, 12.567], [6.046, 1.029, 12.507], [10.319, 7.687, 12.807], [7.343, 5.775, 13.33]]}, "run_times": ["melt and quench of 2 cells with the learned potential PET-MAD, 64 runs (168 atoms): 2,048 to 5,435 s each on 4 vCPUs (AMD EPYC, Intel Xeon).", "r²SCAN relaxation, 128 runs (168 atoms): 111 to 1,016 s each on 16 vCPUs (AMD EPYC, Intel Xeon).", "HSE06 single point, 4 runs (168 atoms): 385 to 671 s each on 16 vCPUs (AMD EPYC, Intel Xeon)."]}